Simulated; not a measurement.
{"material": "W(110) on MgCO₃(10−14) (calcite structure)", "family": "metal films on ceramics with which they would react", "design": {"metal": "W(110)", "substrate": "MgCO3(10-14)"}, "interface": "W(110) on MgCO₃(10−14) (calcite structure)", "metal_structure": "bcc", "model": "A clean film on a clean face, at 0 K. It is strained to a common cell with at least six of its atoms to a layer, and never to a smaller one or a multiple of that, even where the two lattices match, so it usually meets the face at many different sites. The work of adhesion is the work to part them, or twice the metal's surface energy if that is less. The contact angle follows from it by the Young–Dupré equation.", "method": "r²SCAN+rVV10 with PAW at 450 eV, in the DFT code. The learned potential PET-MAD searched for the face's reconstruction and the film's placing, and DFT relaxed the lowest that it found, with the ceramic's lower half held and the film's outer layers rigid. There is no dipole correction. Each material's crystal and surface energy, and an insulator's band edges, were calculated once beforehand, and aren't among this design's timed runs.", "check_against_measurements": {"summary": "This method failed its check. On 45 pairs that would react, changes in the work of adhesion were 1.3 J/m² from those of liquid drops, mostly read at second hand, where 0.45 was allowed and predicting none gives 0.94. Under half of the large changes had the right sign. The drops' works were divided by 0.78, for temperature. A real drop lies on the products of its reaction, while this film lies on the unreacted crystal. The angle was not scored, and the height and any barrier are unchecked.", "properties": {}}, "known_limit": "The work to part is the strained film's, while the metal's surface energy is the unstrained one. The contact angle, the cap on the work of adhesion and any interface energy therefore mix the two, and may be biased where the strain changes the film's area by over 5%, as it does in this cell. The size of that bias wasn't calculated.", "work_of_adhesion_J_per_m2": 0.68, "work_to_part_J_per_m2": 0.68, "work_to_part_before_sides_relax_J_per_m2": 0.98, "work_to_part_by_PET_MAD_J_per_m2": 0.3, "given_back_as_sides_relax_J_per_m2": {"film": 0.1, "ceramic": 0.2}, "contact_angle_degrees": 146, "metal_surface_energy_J_per_m2": 3.91, "ceramic_surface_energy_mean_of_both_faces_J_per_m2": 0.78, "first_layer_above_highest_ceramic_atom_angstrom": 2.15, "first_layer_to_nearest_ceramic_atom": {"W–O": {"least_angstrom": 2.29, "mean_angstrom": 2.72, "film_atoms": 13, "film_atoms_near_the_least": 7, "near_means_within_angstrom": 0.35}, "W–Mg": {"least_angstrom": 3.13, "mean_angstrom": 3.42, "film_atoms": 13, "film_atoms_near_the_least": 8, "near_means_within_angstrom": 0.35}, "W–C": {"least_angstrom": 3.06, "mean_angstrom": 3.4, "film_atoms": 13, "film_atoms_near_the_least": 8, "near_means_within_angstrom": 0.35}}, "in_the_top_angstrom_of_a_cell_of_the_bare_face": "4 O, 2 C and 2 Mg", "area_angstrom2": 101.0, "film_principal_strains": [0.0674, 0.0305], "angle_as_laid_between_film_shortest_in_plane_bond_and_face_shortest_repeat_degrees": 11.1, "k_mesh": [3, 2, 1], "electron_barrier_with_HSE06_edges_eV": 2.33, "ceramic_HSE06_gap_on_its_mesh_eV": 7.18, "barrier_range_over_the_middle_atoms_eV": 0.21, "barrier_definition": "The bulk's HSE06 conduction edge, lined up on the electrostatic potential at the slab's middle atoms, less the slab's r²SCAN+rVV10 Fermi level. The range is the span of those atoms' line-ups. That span is between single sites of a thin, relaxed slab, and isn't the mean's error. In 173 test designs the innermost atoms alone moved the mean by at most about 0.25 eV.", "bulk_HSE06_and_r2SCAN_edges_seconds_on_16_CPUs": 46, "crystals": ["MgCO₃ is indexed in R-3c, with a = 4.626 Å, c = 14.847 Å, as DFT relaxed it. It started from the Crystallography Open Database's entry 9000971, which PET-MAD relaxed first."], "structure_relaxed_by_PET_MAD": {"cell_angstrom": [[-8.627, 0.0, 0.0], [-1.186, -11.713, 0.0], [0.0, 0.0, 29.403]], "elements": ["O", "O", "O", "O", "O", "O", "Mg", "Mg", "Mg", "C", "C", "C", "Mg", "Mg", "Mg", "O", "O", "O", "C", "C", "C", "O", "O", "O", "O", "O", "O", "O", "O", "O", "O", "O", "O", "O", "O", "O", "Mg", "Mg", "Mg", "C", "C", "C", "Mg", "Mg", "Mg", "C", "C", "C", "O", "O", "O", "O", "O", "O", "O", "O", "O", "O", "O", "O", "O", "O", "O", "O", "O", "O", "Mg", "Mg", "Mg", "C", "C", "C", "Mg", "Mg", "Mg", "C", "C", "C", "O", "O", "O", "O", "O", "O", "O", "O", "O", "O", "O", "O", "O", "O", "O", "O", "O", "O", "Mg", "Mg", "Mg", "C", "C", "C", "Mg", "Mg", "Mg", "C", "C", "C", "O", "O", "O", "O", "O", "O", "O", "O", "O", "O", "O", "O", "W", "W", "W", "W", "W", "W", "W", "W", "W", "W", "W", "W", "W", "W", "W", "W", "W", "W", "W", "W", "W", "W", "W", "W", "W", "W", "W", "W", "W", "W", "W", "W", "W", "W", "W", "W", "W", "W", "W", "W", "W", "W", "W", "W", "W", "W", "W", "W", "W", "W", "W", "W"], "positions_angstrom": [[-8.747, -7.448, 5.5], [-6.266, -11.353, 5.5], [-2.6, -3.544, 5.5], [-4.908, -6.702, 5.5], [-2.427, -10.607, 5.5], [-7.388, -2.798, 5.5], [-7.927, -10.555, 6.334], [-4.261, -2.746, 6.334], [-1.781, -6.651, 6.334], [-7.691, -7.577, 6.169], [-5.211, -11.482, 6.169], [-1.545, -3.673, 6.169], [-4.891, -8.545, 6.333], [-1.225, -0.736, 6.333], [-7.371, -4.64, 6.333], [-2.785, -8.493, 6.12], [-7.746, -0.684, 6.12], [-5.265, -4.589, 6.12], [-2.095, -9.597, 6.169], [-7.056, -1.788, 6.169], [-4.575, -5.692, 6.169], [-6.986, -8.671, 6.12], [-3.32, -0.862, 6.12], [-0.839, -4.767, 6.12], [-1.046, -9.633, 6.952], [-6.007, -1.824, 6.952], [-3.526, -5.728, 6.952], [-7.278, -6.612, 6.953], [-4.797, -10.517, 6.953], [-1.131, -2.708, 6.953], [-4.968, -7.862, 8.246], [-1.302, -0.053, 8.246], [-7.448, -3.957, 8.246], [-1.194, -7.012, 8.247], [-7.341, -10.917, 8.247], [-3.675, -3.108, 8.247], [-6.711, -6.986, 8.938], [-4.231, -10.891, 8.938], [-0.565, -3.082, 8.938], [-3.918, -7.964, 8.981], [-0.252, -0.156, 8.981], [-6.398, -4.06, 8.981], [-1.143, -8.962, 8.938], [-6.103, -1.153, 8.938], [-3.623, -5.058, 8.938], [-6.987, -9.923, 8.982], [-3.321, -2.114, 8.982], [-0.841, -6.018, 8.982], [-7.676, -8.84, 8.958], [-4.01, -1.031, 8.958], [-1.53, -4.935, 8.958], [-5.711, -5.144, 8.958], [-3.231, -9.048, 8.958], [-8.191, -1.239, 8.958], [-8.429, -6.115, 9.723], [-5.948, -10.02, 9.723], [-2.282, -2.211, 9.723], [-9.71, -10.888, 9.723], [-6.044, -3.079, 9.723], [-3.564, -6.983, 9.723], [-6.109, -7.385, 10.969], [-3.579, -11.247, 11.001], [-8.61, -3.472, 10.942], [-1.24, -8.265, 10.98], [-6.183, -0.423, 10.98], [-3.676, -4.344, 10.95], [-9.129, -11.268, 11.67], [-5.441, -3.46, 11.609], [-2.986, -7.362, 11.667], [-8.844, -8.356, 11.741], [-5.14, -0.53, 11.713], [-2.672, -4.444, 11.731], [-6.039, -9.34, 11.665], [-2.367, -1.52, 11.645], [-8.529, -5.428, 11.66], [-5.756, -6.402, 11.705], [-3.256, -10.294, 11.787], [-8.238, -2.502, 11.683], [-6.439, -5.312, 11.707], [-3.953, -9.212, 11.825], [-0.288, -1.408, 11.729], [-8.144, -9.435, 11.775], [-4.442, -1.608, 11.692], [-1.992, -5.537, 11.788], [-4.713, -6.504, 12.462], [-2.229, -10.41, 12.568], [-7.183, -2.619, 12.413], [-8.516, -7.364, 12.499], [-5.974, -11.266, 12.484], [-2.334, -3.454, 12.489], [-2.414, -7.704, 13.803], [-8.545, -11.672, 13.79], [-4.837, -3.84, 13.565], [-6.128, -8.693, 13.727], [-2.457, -0.878, 13.708], [-8.639, -4.69, 13.764], [-7.854, -7.711, 14.412], [-5.316, -11.669, 14.433], [-1.754, -3.809, 14.443], [-5.166, -8.661, 14.554], [-1.438, -0.943, 14.478], [-7.541, -4.811, 14.408], [-2.273, -9.668, 14.544], [-7.241, -1.928, 14.312], [-4.813, -5.724, 14.38], [-8.097, -10.732, 14.525], [-4.556, -2.87, 14.344], [-2.04, -6.764, 14.579], [-8.741, -9.621, 14.602], [-5.2, -1.773, 14.307], [-2.715, -5.666, 14.661], [-6.889, -5.911, 14.357], [-4.432, -9.709, 14.778], [-0.694, -1.984, 14.475], [-0.964, -6.923, 15.291], [-6.997, -10.876, 15.19], [-3.606, -3.02, 15.205], [-4.917, -7.574, 15.197], [-2.384, -11.66, 15.272], [-7.045, -3.829, 15.083], [-9.706, -10.546, 17.466], [-11.844, -12.374, 17.406], [-8.656, -6.058, 17.374], [-10.719, -7.959, 17.445], [-12.879, -9.672, 17.445], [-15.201, -11.5, 17.352], [-8.678, -13.273, 17.545], [-9.611, -3.356, 17.505], [-11.752, -5.166, 17.439], [-13.944, -6.963, 17.334], [-7.547, -8.76, 17.524], [-12.718, -2.329, 17.345], [-6.525, -4.338, 17.346], [-8.078, -11.027, 19.518], [-10.276, -12.812, 19.537], [-6.961, -6.511, 19.482], [-9.145, -8.311, 19.519], [-11.333, -10.126, 19.51], [-13.509, -11.913, 19.494], [-5.828, -2.034, 19.478], [-8.001, -3.852, 19.508], [-10.213, -5.62, 19.495], [-12.394, -7.408, 19.477], [-14.529, -9.226, 19.483], [-11.276, -2.889, 19.491], [-13.426, -4.7, 19.444], [-9.705, -10.574, 21.668], [-11.878, -12.376, 21.668], [-8.585, -6.068, 21.668], [-10.758, -7.871, 21.668], [-12.932, -9.673, 21.668], [-15.105, -11.475, 21.668], [-8.652, -13.277, 21.668], [-9.639, -3.365, 21.668], [-11.812, -5.168, 21.668], [-13.985, -6.97, 21.668], [-7.532, -8.772, 21.668], [-12.866, -2.464, 21.668], [-6.412, -4.266, 21.668], [-8.092, -11.024, 23.903], [-10.265, -12.826, 23.903], [-6.972, -6.519, 23.903], [-9.145, -8.321, 23.903], [-11.318, -10.123, 23.903], [-13.492, -11.925, 23.903], [-5.852, -2.014, 23.903], [-8.025, -3.816, 23.903], [-10.199, -5.618, 23.903], [-12.372, -7.42, 23.903], [-14.545, -9.222, 23.903], [-11.252, -2.915, 23.903], [-13.425, -4.717, 23.903]]}, "structure_relaxed_by_DFT": {"cell_angstrom": [[-8.627, 0.0, 0.0], [-1.186, -11.713, 0.0], [0.0, 0.0, 29.403]], "elements": ["O", "O", "O", "O", "O", "O", "Mg", "Mg", "Mg", "C", "C", "C", "Mg", "Mg", "Mg", "O", "O", "O", "C", "C", "C", "O", "O", "O", "O", "O", "O", "O", "O", "O", "O", "O", "O", "O", "O", "O", "Mg", "Mg", "Mg", "C", "C", "C", "Mg", "Mg", "Mg", "C", "C", "C", "O", "O", "O", "O", "O", "O", "O", "O", "O", "O", "O", "O", "O", "O", "O", "O", "O", "O", "Mg", "Mg", "Mg", "C", "C", "C", "Mg", "Mg", "Mg", "C", "C", "C", "O", "O", "O", "O", "O", "O", "O", "O", "O", "O", "O", "O", "O", "O", "O", "O", "O", "O", "Mg", "Mg", "Mg", "C", "C", "C", "Mg", "Mg", "Mg", "C", "C", "C", "O", "O", "O", "O", "O", "O", "O", "O", "O", "O", "O", "O", "W", "W", "W", "W", "W", "W", "W", "W", "W", "W", "W", "W", "W", "W", "W", "W", "W", "W", "W", "W", "W", "W", "W", "W", "W", "W", "W", "W", "W", "W", "W", "W", "W", "W", "W", "W", "W", "W", "W", "W", "W", "W", "W", "W", "W", "W", "W", "W", "W", "W", "W", "W"], "positions_angstrom": [[-8.747, -7.448, 5.5], [-6.266, -11.353, 5.5], [-2.6, -3.544, 5.5], [-4.908, -6.702, 5.5], [-2.427, -10.607, 5.5], [-7.388, -2.798, 5.5], [-7.927, -10.555, 6.334], [-4.261, -2.746, 6.334], [-1.781, -6.651, 6.334], [-7.691, -7.577, 6.169], [-5.211, -11.482, 6.169], [-1.545, -3.673, 6.169], [-4.891, -8.545, 6.333], [-1.225, -0.736, 6.333], [-7.371, -4.64, 6.333], [-2.785, -8.493, 6.12], [-7.746, -0.684, 6.12], [-5.265, -4.589, 6.12], [-2.095, -9.597, 6.169], [-7.056, -1.788, 6.169], [-4.575, -5.692, 6.169], [-6.986, -8.671, 6.12], [-3.32, -0.862, 6.12], [-0.839, -4.767, 6.12], [-1.046, -9.633, 6.952], [-6.007, -1.824, 6.952], [-3.526, -5.728, 6.952], [-7.278, -6.612, 6.953], [-4.797, -10.517, 6.953], [-1.131, -2.708, 6.953], [-4.968, -7.862, 8.246], [-1.302, -0.053, 8.246], [-7.448, -3.957, 8.246], [-1.194, -7.012, 8.247], [-7.341, -10.917, 8.247], [-3.675, -3.108, 8.247], [-6.711, -6.986, 8.938], [-4.231, -10.891, 8.938], [-0.565, -3.082, 8.938], [-3.918, -7.964, 8.981], [-0.252, -0.156, 8.981], [-6.398, -4.06, 8.981], [-1.143, -8.962, 8.938], [-6.103, -1.153, 8.938], [-3.623, -5.058, 8.938], [-6.987, -9.923, 8.982], [-3.321, -2.114, 8.982], [-0.841, -6.018, 8.982], [-7.676, -8.84, 8.958], [-4.01, -1.031, 8.958], [-1.53, -4.935, 8.958], [-5.711, -5.144, 8.958], [-3.231, -9.048, 8.958], [-8.191, -1.239, 8.958], [-8.429, -6.115, 9.723], [-5.948, -10.02, 9.723], [-2.282, -2.211, 9.723], [-9.71, -10.888, 9.723], [-6.044, -3.079, 9.723], [-3.564, -6.983, 9.723], [-6.107, -7.378, 10.932], [-3.58, -11.247, 10.953], [-8.598, -3.467, 10.917], [-1.243, -8.258, 10.946], [-6.188, -0.418, 10.932], [-3.686, -4.332, 10.918], [-9.122, -11.274, 11.704], [-5.448, -3.449, 11.635], [-2.976, -7.367, 11.712], [-8.842, -8.354, 11.709], [-5.137, -0.524, 11.664], [-2.676, -4.442, 11.702], [-6.046, -9.319, 11.688], [-2.367, -1.518, 11.665], [-8.538, -5.41, 11.697], [-5.756, -6.386, 11.669], [-3.26, -10.289, 11.743], [-8.235, -2.486, 11.662], [-6.441, -5.301, 11.652], [-3.961, -9.208, 11.764], [-0.29, -1.395, 11.667], [-8.144, -9.434, 11.719], [-4.444, -1.603, 11.63], [-1.999, -5.538, 11.732], [-4.72, -6.484, 12.425], [-2.241, -10.397, 12.525], [-7.195, -2.591, 12.403], [-8.511, -7.372, 12.469], [-5.967, -11.261, 12.424], [-2.333, -3.465, 12.461], [-2.425, -7.717, 13.747], [-8.536, -11.666, 13.702], [-4.838, -3.838, 13.538], [-6.144, -8.674, 13.675], [-2.488, -0.859, 13.623], [-8.643, -4.693, 13.671], [-7.861, -7.721, 14.422], [-5.317, -11.658, 14.382], [-1.739, -3.815, 14.472], [-5.167, -8.642, 14.5], [-1.456, -0.934, 14.392], [-7.542, -4.812, 14.332], [-2.301, -9.67, 14.542], [-7.257, -1.902, 14.378], [-4.828, -5.704, 14.362], [-8.094, -10.725, 14.454], [-4.552, -2.845, 14.299], [-2.056, -6.77, 14.535], [-8.758, -9.625, 14.55], [-5.203, -1.753, 14.239], [-2.731, -5.67, 14.599], [-6.898, -5.917, 14.291], [-4.448, -9.702, 14.714], [-0.716, -1.977, 14.363], [-0.988, -6.945, 15.249], [-6.998, -10.883, 15.108], [-3.591, -2.977, 15.143], [-4.915, -7.554, 15.125], [-2.409, -11.658, 15.186], [-7.072, -3.836, 15.011], [-9.695, -10.561, 17.455], [-11.81, -12.421, 17.394], [-8.642, -6.039, 17.366], [-10.695, -7.953, 17.415], [-12.897, -9.698, 17.407], [-15.228, -11.432, 17.327], [-8.687, -13.247, 17.521], [-9.572, -3.367, 17.465], [-11.74, -5.2, 17.405], [-13.927, -7.02, 17.319], [-7.53, -8.758, 17.491], [-12.714, -2.449, 17.312], [-6.512, -4.223, 17.32], [-8.076, -11.03, 19.497], [-10.283, -12.82, 19.511], [-6.937, -6.508, 19.436], [-9.138, -8.316, 19.474], [-11.314, -10.127, 19.467], [-13.502, -11.933, 19.436], [-5.799, -2.022, 19.441], [-7.988, -3.84, 19.474], [-10.179, -5.624, 19.467], [-12.372, -7.421, 19.444], [-14.52, -9.239, 19.46], [-11.252, -2.911, 19.454], [-13.42, -4.724, 19.41], [-9.692, -10.578, 21.621], [-11.865, -12.38, 21.621], [-8.572, -6.073, 21.621], [-10.745, -7.875, 21.621], [-12.918, -9.677, 21.621], [-15.092, -11.479, 21.621], [-8.638, -13.281, 21.621], [-9.626, -3.37, 21.621], [-11.799, -5.172, 21.621], [-13.972, -6.974, 21.621], [-7.519, -8.776, 21.621], [-12.852, -2.469, 21.621], [-6.399, -4.271, 21.621], [-8.078, -11.029, 23.856], [-10.252, -12.831, 23.856], [-6.959, -6.524, 23.856], [-9.132, -8.326, 23.856], [-11.305, -10.128, 23.856], [-13.478, -11.93, 23.856], [-5.839, -2.018, 23.856], [-8.012, -3.82, 23.856], [-10.186, -5.622, 23.856], [-12.359, -7.425, 23.856], [-14.532, -9.227, 23.856], [-11.239, -2.919, 23.856], [-13.412, -4.722, 23.856]]}, "notes_on_the_results": {"warnings": ["By PET-MAD's energies of known phases, these two would react, by 0.28 eV an atom. This is their contact before any new phase has grown."]}, "run_times": ["search of a film's placings with PET-MAD (172 atoms): 220 s on 16 vCPUs (AMD EPYC).", "r²SCAN+rVV10 relaxation of a slab, 5 runs (52 to 172 atoms): 49 to 440 s each on 16 vCPUs (AMD EPYC, Intel Xeon).", "r²SCAN+rVV10 levels of a slab (172 atoms): 80 s on 16 vCPUs (AMD EPYC)."]}